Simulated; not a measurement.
{"formula": "RhPd9Pt2", "space_group": "P4/mmm", "property": "magnetic ground state among collinear orders", "method": {"name": "r²SCAN", "program": "dft", "known_error": "On metals with no moment on V to Ni or in an f shell in our tests, it told rightly whether a magnet has a net moment or is an antiferromagnet in 4 of 7, gave moments to 7 of 18 that have no magnetic order, and made weak magnets' moments several times too large. Its competing phases and elements may have used any of our builds. Put on one zero, their energies agreed within 0.13 meV per atom in nine of ten, but about one magnetic run in fifty ended in another state."}, "notes": ["The moments are spins alone, and a site's is that within a sphere whose radius is about 0.4 of its atom's shortest bond.", "A label such as Pd1 counts that element's sites, in the structure's order.", "The values with spin–orbit coupling rest on a further run, with no atom moved and the spins started along c. All the others leave it out.", "The magnetic orders were compared without spin–orbit coupling, which is strong on Rh, and can change which is lowest.", "r²SCAN can give a metal moments that are too large, or that the real one lacks, and can choose the wrong order."], "caution": "Some of these results are doubtful; see the notes after them.", "values": {"magnetic_order": "ferromagnetic", "kind_of_order_is_decided_in_this_method": true, "net_moment_μB_per_formula_unit": 5.35, "magnetisation_T": 0.35, "site_moments_μB": {"Rh": 1.27, "Pd1": 0.49, "Pd2": 0.34, "Pd3": 0.35, "Pd4": 0.42, "Pt": 0.37}, "spin_polarisation_at_fermi_level_percent": -41, "with_spin_orbit": {"sizes_of_spin_moments_μB": {"Rh": 1.22, "Pd": {"from": 0.24, "to": 0.46}, "Pt": 0.26}, "net_spin_moment_μB_per_formula_unit": 4.57}, "without_it_on_the_same_k_points": {"sizes_of_spin_moments_μB": {"Rh": 1.31, "Pd": {"from": 0.38, "to": 0.52}, "Pt": 0.42}, "net_spin_moment_μB_per_formula_unit": 5.79}, "list_of_orders": [{"order": "parallel spins", "energy_meV_per_magnetic_atom": 0}, {"order": "spins opposed in none of the Rh–Rh pairs at 3.91 Å and half at 11.74 Å", "energy_meV_per_magnetic_atom": 24}, {"order": "spins opposed in none of the Rh–Rh pairs at 3.91 Å and all at 11.74 Å", "energy_meV_per_magnetic_atom": 45}, {"order": "no moments", "energy_meV_per_magnetic_atom": 110}]}, "structure": {"cell": {"a": 3.906, "c": 11.742}, "sites": [["Rh", "1a", 0, 0, 0], ["Pd", "1c", 0.5, 0.5, 0], ["Pd", "2e", 0, 0.5, 0.5], ["Pd", "2h", 0.5, 0.5, 0.3313], ["Pd", "4i", 0, 0.5, 0.164], ["Pt", "2g", 0, 0, 0.3335]], "relaxed_in": "r²SCAN", "starting_structure": "a calculated one from the Alexandria database"}, "ground_state": {"method": "r²SCAN", "program": "dft", "energy_above_hull_meV_per_atom": 27}, "notes_on_the_results": {"notes": ["By their coarse meshes of k-points, the list's energies can be several meV off.", "The polarisation is averaged over about 0.1 eV, and is negative since it favours the minority spin.", "This is the lowest state found from 13 collinear starts. The list's distances and energies, per Rh, are from rougher runs with fewer k-points, on the structure relaxed from parallel spins. With the full k-points, and relaxed only where that promised a gain, the best other state of short period (spins opposed in none of the pairs at 3.91 Å and all at 11.74 Å) lies 42 meV per Rh higher. Most of the moment lies outside the spheres of the atoms that count as magnetic, so these energies aren't couplings between those atoms' spins. An order that turns over less often, as with two layers up and two down, or unevenly, as with one spin in four, lies closer to parallel spins, at +26 meV per Rh with the full k-points, but isn't counted as the best other state. The list leaves out further states, from +128 up."]}}